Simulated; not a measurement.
{"title": "The residual resistivity of W (bcc) with Mg on sites of W, 6.0 for each 100 of all its sites", "composition, at.%": {"W": 94.0, "Mg": 6.0}, "the perfect crystal": "W (bcc), Im-3m (229)", "series": ["The residual resistivity of W (bcc) with Mg on sites of W", "The residual resistivity of W (bcc) with defects, about 6 for each 100 of all the crystal's sites", "The residual resistivity of metals with Mg on sites of the host, about 6 for each 100 of all the crystal's sites"], "method": "The Kubo–Greenwood formula, summed by our own script on the levels and velocities of plane-wave PAW DFT in VASP 6.6.1, in r²SCAN, PBEsol and LDA, all on structures that PBEsol relaxed at 400 eV on 2×2×2 k-points. Each method has one self-consistent run on each cell, on 8 other inequivalent k-points, at 400 eV, with a Gaussian smearing of 0.1 eV and the PBE PAW datasets Mg and W. The runs have no spin, and no moments were tried. A periodic cell conducts perfectly by itself, so each one's conductivity, as a mean over directions, was summed with an added scattering rate η of 0.1 to 0.5 eV (a Lorentzian's half width), and fitted to 1/(ρ + aη) + cη. The result is the cells' mean ρ, and the extrapolation is our own. The atoms are at rest, so it leaves out phonons, as well as grain boundaries, surfaces, spin–orbit coupling and localisation beyond the cell.", "structures found by": "Three supercells of different shapes each had 200 W sites. In each, 12 random W atoms were replaced by Mg. Each cell was shaken and relaxed on the learned potential PET-MAD, and PBEsol then relaxed its atoms and its cell. The disorder is frozen in, and wasn't annealed. We didn't calculate whether the crystal would hold so much, or would hold it in this form, so a real film may instead have other defects, clusters or a second phase.", "our tests": "We compared about 680 of our results with about 3 defects for each 100 sites, in PBEsol, with the dilute limit by another method and program, which they needn't match exactly. In hosts with ample carriers, about 530 defects with no spin gave a median of 0.99 times that limit, with four fifths between 0.78 and 1.22 times, and all between 0.3 and 2.5. Another 70 weak scatterers, whose limit is under 5 µΩ·cm, gave 0.8 to 2.3 times, and 34 that were run with spin 0.2 to 1.9. In semimetals and other hosts with few carriers, 46 gave 0.1 to 3.3 times. That leaves out the cases that we call unresolved and ten whose guests lay in another place, and no larger amount was compared. The functionals share these errors, so their spread is no bound on them.", "lab check": "This method narrowly passed its lab check on crystals. r²SCAN (or PBEsol, for three with moments) was off by a factor of 1.32 on average, where our limit for passing is 1.35, against the measured residual resistivities of 21 crystals with 2 to 26% of vacancies or solutes. It gave 0.6 to 1.3 times the measured value, but 3.5 times for one nitride whose perfect crystal is unstable. It put in the right order all ten pairs that differ only in amount, and whose measured values differ by over 20%. None had interstitials or exchanged atoms, and none was of NiAl, TiN, Ru, Mo, Rh or Ir.", "doubts": ["Spin–orbit coupling, which these values lack, raised the resistivity of a lone defect of their sort by 50% in our other runs."], "results": {"r²SCAN": {"the residual resistivity, in µΩ·cm": 46.5, "the same from each cell alone, µΩ·cm": [44.9, 49.1, 45.4], "the same from η of 0.2 to 0.6 eV, µΩ·cm": 52.1, "the same for the perfect crystal, which should give zero, µΩ·cm": 0.1, "states at the Fermi level, per eV and atom": 0.42, "the perfect crystal's states there": 0.4}, "PBEsol": {"the residual resistivity, in µΩ·cm": 42.7, "the same from each cell alone, µΩ·cm": [42.1, 41.4, 44.5], "the same from η of 0.2 to 0.6 eV, µΩ·cm": 48.0, "the same for the perfect crystal, which should give zero, µΩ·cm": 0.1, "states at the Fermi level, per eV and atom": 0.45, "the perfect crystal's states there": 0.44}, "LDA": {"the residual resistivity, in µΩ·cm": 41.9, "the same from each cell alone, µΩ·cm": [42.2, 38.3, 45.1], "the same from η of 0.2 to 0.6 eV, µΩ·cm": 46.7, "the same for the perfect crystal, which should give zero, µΩ·cm": 0.1, "states at the Fermi level, per eV and atom": 0.45, "the perfect crystal's states there": 0.45}}, "the methods' range, as % of their mean": 11, "the resistivity over the number of defects for each 100 of all the sites, µΩ·cm": {"r²SCAN": 7.8, "PBEsol": 7.1, "LDA": 7.0}, "each element's rough share of the states at the Fermi level within the atoms' spheres, in r²SCAN, %": {"W": 99, "Mg": 1}, "the relaxed cells, in PBEsol": {"density, g/cm³": 18.6, "the perfect crystal's density, g/cm³": 19.7, "swelling over the perfect crystal with as many sites, % by volume (unsure by 0.5 points or more)": 0.2, "the largest principal strain of any cell against the perfect crystal, at equal volumes, % (unsure by up to 2 points)": 0.1, "rms move of the atoms from their sites, Å": 0.04, "shortest and typical distance from an atom of the first element to the nearest of the second, Å": {"Mg–Mg": [2.7, 3.19], "Mg–W": [2.73, 2.75], "W–W": [2.61, 2.69]}}, "the first cell": {"vectors, Å": [[-3.145, -6.286, -12.578], [3.148, -12.584, 6.294], [-14.158, -1.572, 4.719]], "atoms, Å": [["Mg", -4.71, -17.31, -4.71], ["Mg", -7.86, -17.31, 1.58], ["Mg", -1.55, -14.13, -1.55], ["Mg", 0.01, -12.57, 0.01], ["Mg", -9.44, -9.41, 0.0], ["Mg", -9.45, -6.31, 0.0], ["Mg", -9.44, -12.58, 6.3], ["Mg", -1.57, -4.71, -1.54], ["Mg", -0.01, -9.44, 3.15], ["Mg", -4.73, -7.87, 4.72], ["Mg", -1.55, -4.71, 1.53], ["Mg", -11.01, -4.72, 4.71], ["W", -9.44, -18.86, -3.15], ["W", -7.82, -17.3, -4.7], ["W", -6.3, -15.73, -6.28], ["W", -6.31, -18.9, -3.12], ["W", -3.12, -15.7, -6.34], ["W", -1.55, -14.13, -7.83], ["W", -1.6, -17.3, -4.71], ["W", -14.15, -14.15, -4.71], ["W", -12.57, -12.61, -6.27], ["W", -14.15, -17.29, -1.56], ["W", -12.58, -15.71, -3.14], ["W", -11.01, -14.14, -4.7], ["W", -9.46, -12.55, -6.27], ["W", -7.87, -11.03, -7.86], ["W", -6.3, -9.42, -9.42], ["W", -4.72, -7.89, -11.0], ["W", -12.59, -18.85, 0.0], ["W", -11.01, -17.31, -1.56], ["W", -9.44, -15.73, -3.14], ["W", -7.87, -14.15, -4.74], ["W", -6.27, -12.56, -6.26], ["W", -4.71, -10.99, -7.89], ["W", -3.12, -9.42, -9.41], ["W", -7.87, -17.3, -1.54], ["W", -6.31, -15.71, -3.12], ["W", -4.72, -14.18, -4.7], ["W", -3.14, -12.57, -6.29], ["W", -1.57, -11.0, -7.86], ["W", -4.72, -17.3, -1.6], ["W", -3.13, -15.72, -3.13], ["W", -1.57, -14.15, -4.67], ["W", 0.03, -15.74, -3.16], ["W", -15.74, -9.39, -6.27], ["W", -14.15, -7.88, -7.85], ["W", -14.14, -11.01, -4.74], ["W", -12.56, -9.42, -6.26], ["W", -11.01, -7.86, -7.87], ["W", -14.15, -14.15, -1.57], ["W", -12.58, -12.58, -3.14], ["W", -11.0, -11.0, -4.72], ["W", -9.43, -9.43, -6.28], ["W", -7.86, -7.87, -7.86], ["W", -6.26, -6.3, -9.41], ["W", -12.58, -15.72, 0.0], ["W", -11.01, -14.16, -1.57], ["W", -9.43, -12.59, -3.14], ["W", -7.86, -11.0, -4.72], ["W", -6.29, -9.43, -6.29], ["W", -4.72, -7.85, -7.86], ["W", -3.14, -6.29, -9.44], ["W", -10.97, -17.29, 1.58], ["W", -9.45, -15.7, -0.01], ["W", -7.85, -14.16, -1.58], ["W", -6.29, -12.58, -3.13], ["W", -4.71, -11.02, -4.72], ["W", -3.15, -9.44, -6.28], ["W", -1.57, -7.86, -7.86], ["W", -6.27, -15.71, -0.01], ["W", -4.69, -14.15, -1.56], ["W", -3.16, -12.56, -3.16], ["W", -1.58, -11.01, -4.73], ["W", -3.15, -15.75, 0.03], ["W", 0.04, -12.54, -3.16], ["W", 0.04, -15.74, 0.04], ["W", -14.16, -7.86, -4.71], ["W", -12.6, -6.3, -6.31], ["W", -14.17, -11.0, -1.58], ["W", -12.59, -9.43, -3.14], ["W", -11.01, -7.84, -4.74], ["W", -9.41, -6.31, -6.3], ["W", -12.58, -12.58, 0.0], ["W", -11.03, -11.04, -1.6], ["W", -9.44, -9.45, -3.12], ["W", -7.86, -7.86, -4.74], ["W", -6.28, -6.29, -6.28], ["W", -4.71, -4.68, -7.85], ["W", -12.58, -15.75, 3.12], ["W", -11.0, -14.15, 1.57], ["W", -9.44, -12.54, 0.01], ["W", -7.85, -11.03, -1.59], ["W", -6.29, -9.43, -3.15], ["W", -4.72, -7.87, -4.72], ["W", -3.15, -6.29, -6.3], ["W", -9.45, -15.71, 3.17], ["W", -7.87, -14.19, 1.57], ["W", -6.3, -12.58, 0.0], ["W", -4.72, -11.0, -1.57], ["W", -3.14, -9.43, -3.14], ["W", -1.57, -7.87, -4.72], ["W", -6.26, -15.7, 3.17], ["W", -4.73, -14.15, 1.59], ["W", -3.16, -12.54, 0.04], ["W", -1.6, -10.99, -1.61], ["W", 0.0, -9.42, -3.14], ["W", -1.6, -14.19, 1.59], ["W", 1.59, -14.18, 1.6], ["W", -15.73, -6.3, -3.14], ["W", -14.17, -7.86, -1.57], ["W", -12.61, -6.31, -3.13], ["W", -12.56, -9.44, 0.01], ["W", -11.07, -7.87, -1.64], ["W", -9.42, -6.31, -3.09], ["W", -7.89, -4.71, -4.73], ["W", -12.56, -12.56, 3.12], ["W", -11.03, -11.04, 1.58], ["W", -7.8, -7.86, -1.63], ["W", -6.29, -6.29, -3.15], ["W", -4.72, -4.73, -4.71], ["W", -11.06, -14.18, 4.7], ["W", -9.43, -12.58, 3.18], ["W", -7.85, -11.04, 1.59], ["W", -6.32, -9.44, 0.0], ["W", -4.7, -7.87, -1.56], ["W", -3.17, -6.31, -3.17], ["W", -1.56, -4.73, -4.69], ["W", -9.43, -15.7, 6.29], ["W", -7.84, -14.17, 4.7], ["W", -6.29, -12.58, 3.15], ["W", -4.73, -11.01, 1.57], ["W", -3.16, -9.44, 0.0], ["W", -1.56, -7.83, -1.58], ["W", -4.71, -14.14, 4.73], ["W", -3.15, -12.59, 3.16], ["W", -1.62, -11.01, 1.58], ["W", -0.01, -9.49, 0.03], ["W", -1.58, -14.16, 4.73], ["W", -0.01, -12.54, 3.12], ["W", -12.51, -12.57, 6.3], ["W", -14.15, -4.72, -1.57], ["W", -14.16, -7.88, 1.55], ["W", -12.56, -6.28, 0.0], ["W", -11.03, -4.7, -1.62], ["W", -12.58, -9.44, 3.15], ["W", -11.07, -7.87, 1.64], ["W", -7.84, -4.7, -1.58], ["W", -6.29, -3.15, -3.13], ["W", -11.03, -10.98, 4.7], ["W", -9.45, -9.44, 3.12], ["W", -7.81, -7.86, 1.63], ["W", -6.34, -6.29, 0.0], ["W", -4.69, -4.72, -1.57], ["W", -3.17, -3.12, -3.15], ["W", -11.03, -14.18, 7.89], ["W", -7.85, -10.99, 4.71], ["W", -6.32, -9.46, 3.13], ["W", -4.71, -7.87, 1.6], ["W", -3.21, -6.35, 0.0], ["W", -7.84, -14.16, 7.88], ["W", -6.32, -12.59, 6.29], ["W", -4.72, -10.98, 4.72], ["W", -3.1, -9.46, 3.12], ["W", -1.58, -7.8, 1.56], ["W", 0.06, -6.37, 0.0], ["W", -3.17, -12.61, 6.28], ["W", -1.59, -11.03, 4.79], ["W", 0.03, -12.59, 6.27], ["W", 1.59, -11.04, 4.75], ["W", -14.14, -4.71, 1.55], ["W", -12.64, -6.31, 3.13], ["W", -11.02, -4.7, 1.62], ["W", -9.44, -3.18, 0.0], ["W", -12.56, -9.41, 6.27], ["W", -10.98, -7.83, 4.74], ["W", -9.43, -6.3, 3.1], ["W", -7.84, -4.7, 1.59], ["W", -6.31, -3.15, 0.0], ["W", -11.06, -10.99, 7.89], ["W", -9.44, -9.47, 6.28], ["W", -7.83, -7.86, 4.74], ["W", -6.31, -6.27, 3.13], ["W", -4.68, -4.71, 1.57], ["W", -3.21, -3.09, 0.0], ["W", -1.58, -1.6, -1.57], ["W", -9.43, -12.57, 9.42], ["W", -7.84, -10.98, 7.89], ["W", -6.31, -9.46, 6.31], ["W", -3.15, -6.28, 3.15], ["W", 0.1, -3.08, 0.0], ["W", -1.63, -7.84, 4.75], ["W", 0.02, -6.34, 3.16], ["W", -12.6, -3.11, 3.13], ["W", -12.64, -6.3, 6.31], ["W", -9.41, -3.12, 3.13], ["W", -7.87, -1.57, 1.57], ["W", -7.9, -4.72, 4.72], ["W", -6.29, -3.15, 3.15], ["W", -4.73, -1.55, 1.58], ["W", -14.15, -20.42, -1.56]]}, "run_times": ["relaxations with the learned potential PET-MAD, and not DFT, 4 runs (200 atoms): 24 to 34 s each on 4 vCPUs (AMD EPYC).", "PBEsol relaxation, in VASP, 4 runs (200 atoms): 775 to 2,005 s each on 32 vCPUs (AMD EPYC, Intel Xeon).", "r²SCAN single point with optical matrix elements, in VASP, 6 runs (200 atoms): 1,606 to 3,640 s each on 32 vCPUs (AMD EPYC, Intel Xeon).", "PBEsol single point with optical matrix elements, in VASP, 6 runs (200 atoms): 1,462 to 1,801 s each on 32 vCPUs (AMD EPYC, Intel Xeon).", "LDA single point with optical matrix elements, in VASP, 6 runs (200 atoms): 1,051 to 2,223 s each on 32 vCPUs (AMD EPYC, Intel Xeon)."]}